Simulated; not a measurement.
{"material": "amorphous SiO₂/largely crystalline HfO₂ with an oxide layer of 75% Ti and 25% Dy", "family": "dipole layers between amorphous silica and largely crystalline hafnia", "design": {"dopant": "Dy", "codopant": "Ti", "share": 75}, "added_cations_1e14_per_cm2": {"Dy": 1.81, "Ti": 5.44}, "method": "Learned potentials made this structure. NEP89 quenched the two films, and PET-MAD relaxed them, and then, with every mass set to 25 u, melted the middle of the stack at 5000 K, held it at 3200 K for 4.5 ps, cooled it to 1400 K in 9 ps and then to 100 K, and relaxed it. r²SCAN in our DFT code at 500 eV (PAW, Γ point, dipole correction) then relaxed it for up to 12 steps, towards 0.12 eV/Å. Atoms tagged 0 stayed where the potentials put them, and those tagged 2 moved as one body. The undoped stacks' and crystalline oxides' values were calculated beforehand in our DFT code, with the same PAW files. A threshold shift is the vacuum step of a blank, which is the same stack with a layer of HfO₂, less this stack's. The learned potential is poor for open 4f shells, so it melted Y in place of Dy, and only the DFT relaxation tells the two apart. There Dy is trivalent, with its 4f electrons held in the core, so their levels are left out of the gap.", "check_against_measurements": "This method missed its check: for six elements, differences between mean shifts were 0.32 V off, where 0.25 was allowed and predicting no change gives 0.44. That supports a large change's direction, and not its size. The other quantities are unchecked. Measured with Dy alone, in other stacks: about −0.25 V from a 1 nm cap, of which an unknown share reached the interface (Van Elshocht et al., Journal of Vacuum Science and Technology B 27, 209, 2009). Measured with Ti alone, in other stacks: about +0.25 V for 1 nm of its oxide (Maeng et al., Applied Physics Letters 96, 082905, 2010).", "limits": "There is no silicon channel, gate metal or fixed charge, and the layer was put at the interface by hand. The potentials have no explicit long-range electrostatics. PET-MAD's energies favour large dipoles more than r²SCAN's do, so it probably exaggerates differences between layers. The slab's free faces can set its gap. The melt's height is fixed by an assumed volume for each oxide, which the added thickness mostly repeats.", "note": "This is one small glass. Its step scatters from glass to glass by 0.6 to 1.2 V, depending on the layer, so only the mean of many is a prediction. A state's shares are as our DFT code divides it among the atoms, and another division would give other shares.", "caution": "Some of these results are doubtful; see the notes after them.", "zero_of_the_shifts": "The blank only adds HfO₂ to HfO₂, which should shift nothing, yet its vacuum step lies 0.26 ± 0.05 V from that of the stack with no layer, for an unknown cause. So the zero of these shifts is unsure by about that much, and those from the blank were mostly more negative than the measured ones. This layer's mean shift is negative from the blank and positive from the stack with no layer, so the calculation doesn't show which way it moves a threshold.", "threshold_shift_of_all_cells_V": {"mean": -0.011, "standard_error": 0.064, "cells": 127, "mean_from_the_stack_with_no_layer": 0.257}, "r2SCAN": {"vacuum_step_hafnia_less_silica_eV": -0.185, "slab_gap_eV": 3.051, "highest_filled_state_shares": {"O": 0.95, "Si": 0.0, "Hf": 0.05, "Ti": 0.0, "Dy": 0.0}, "lowest_empty_state_shares": {"O": 0.24, "Si": 0.0, "Hf": 0.01, "Ti": 0.74, "Dy": 0.0}, "threshold_shift_V": -0.699, "largest_force_left_eV_per_angstrom": 0.063, "dopants": {"Dy": {"effective_coordination_number": 5.15, "oxygen_bond_angstrom": 2.271, "share_of_its_oxygens_on_Si": 0.0, "share_of_its_oxygens_on_Hf": 0.5}, "Ti": {"effective_coordination_number": 4.28, "oxygen_bond_angstrom": 1.861, "share_of_its_oxygens_on_Si": 0.0, "share_of_its_oxygens_on_Hf": 0.6}}, "Si_O_Si_bridges": 48, "oxygens_on_one_Si": 0, "O_O_bonds": 0}, "structure_from_the_learned_potentials": {"cell_angstrom": [10.5, 10.5, 29.0], "elements": "O Si O O O O Si O O O Si O O Si O O Si Si Si O O Si O O O Si Si O Si O O O Si O O Si Si O O Si O Si O Si O O O O Si Si O O Si O O Si O O Si O O O O O O O Si O O O Si O O O Hf O O O O O Hf O O Hf O O Hf O O O Hf O O O Hf O O O Hf O Hf O O O O O O O O O O O Hf O O Hf Hf Hf O O Hf O O Hf Hf Hf Hf Hf Hf Hf O O O Hf Hf Hf O O O O O O Hf O O O O O O O Ti O Ti Dy O Dy O Ti O O O O Ti Ti O Ti O", "tags": "01001000101100110111010010110011010010011000100000010010000101110110111111221222111211221221211221211122211212222211212222212122211111112111121211111111111111111111111", "positions_angstrom": [[7.891, 5.193, 6.344], [9.344, 1.79, 10.43], [6.822, 0.282, 8.074], [1.609, 0.13, 8.025], [1.867, 1.568, 10.314], [0.536, 1.276, 5.903], [8.693, 3.921, 7.009], [8.406, 7.182, 8.046], [3.522, 8.986, 12.02], [0.491, 7.145, 7.938], [8.837, 4.688, 10.109], [7.822, 1.716, 9.896], [2.058, 3.404, 5.395], [9.74, 7.282, 8.984], [9.709, 6.088, 10.138], [7.082, 8.939, 9.943], [4.563, 2.6, 8.283], [2.402, 7.957, 11.454], [3.333, 5.066, 11.488], [7.324, 5.032, 10.565], [5.439, 8.671, 7.778], [9.984, 9.328, 11.238], [3.94, 5.146, 5.256], [1.858, 6.798, 5.665], [3.061, 5.223, 9.895], [4.308, 0.776, 5.954], [6.066, 5.982, 10.921], [0.918, 8.626, 11.711], [6.03, 9.64, 8.928], [7.02, 7.79, 5.872], [6.037, 9.787, 12.192], [3.943, 1.081, 11.915], [7.302, 1.797, 8.34], [9.851, 8.729, 9.723], [4.41, 7.724, 5.51], [0.564, 7.515, 6.342], [7.104, 8.718, 11.556], [9.622, 7.086, 5.714], [4.414, 2.258, 5.206], [3.179, 2.21, 11.032], [9.826, 0.492, 11.336], [1.221, 1.483, 8.827], [6.127, 2.892, 8.381], [3.434, 6.524, 5.992], [2.865, 4.967, 16.481], [3.928, 3.719, 7.328], [5.436, 10.142, 5.597], [4.317, 1.161, 7.546], [8.194, 6.815, 6.465], [3.628, 3.622, 5.74], [8.135, 2.38, 7.056], [9.504, 7.174, 14.653], [0.884, 2.815, 6.324], [3.536, 6.479, 7.602], [10.139, 1.557, 9.051], [1.424, 10.497, 6.403], [8.848, 4.271, 8.569], [2.868, 0.084, 5.666], [5.616, 8.594, 6.161], [9.472, 3.385, 10.954], [0.703, 9.109, 6.084], [6.577, 7.213, 11.849], [2.843, 3.564, 11.891], [4.817, 10.138, 9.907], [10.112, 3.799, 6.235], [4.096, 2.649, 9.8], [3.675, 6.551, 9.178], [1.507, 2.741, 7.84], [5.256, 6.587, 9.633], [8.648, 8.844, 12.06], [4.576, 10.128, 11.527], [2.797, 7.752, 9.879], [6.569, 8.688, 20.029], [3.078, 8.669, 20.057], [10.072, 0.651, 22.265], [8.325, 10.035, 21.978], [10.2, 0.897, 20.01], [6.573, 9.713, 23.79], [8.323, 7.311, 21.786], [8.32, 2.061, 21.778], [10.01, 4.822, 18.336], [6.49, 3.414, 19.795], [8.294, 6.086, 18.062], [4.822, 8.565, 23.367], [9.994, 6.204, 20.096], [8.295, 0.612, 18.292], [1.321, 8.567, 23.371], [1.321, 4.788, 21.98], [4.673, 5.994, 18.289], [4.821, 10.036, 21.975], [8.321, 3.312, 23.364], [3.084, 3.55, 19.906], [8.322, 4.786, 21.978], [1.589, 1.012, 18.133], [8.259, 7.474, 19.576], [3.073, 2.02, 23.734], [3.076, 7.271, 23.743], [1.533, 9.009, 18.124], [6.572, 5.9, 22.269], [10.129, 4.464, 16.335], [10.337, 10.29, 18.151], [1.379, 3.644, 18.109], [4.82, 4.788, 21.979], [6.568, 7.272, 23.738], [6.571, 2.02, 23.732], [3.024, 6.167, 20.132], [1.342, 6.108, 18.298], [4.818, 7.312, 21.783], [8.268, 3.569, 18.114], [4.82, 2.061, 21.778], [10.068, 2.019, 23.737], [1.321, 10.036, 21.978], [3.071, 0.651, 22.263], [1.318, 7.314, 21.788], [7.594, 8.578, 17.717], [8.329, 2.203, 19.61], [8.323, 8.564, 23.369], [8.067, 8.333, 15.81], [3.07, 9.713, 23.791], [1.318, 2.064, 21.781], [4.82, 3.312, 23.364], [10.073, 9.711, 23.794], [10.069, 7.269, 23.746], [1.24, 7.588, 19.639], [10.071, 5.902, 22.272], [1.342, 2.332, 19.69], [1.32, 3.314, 23.366], [6.574, 0.649, 22.263], [3.07, 5.902, 22.271], [6.484, 10.09, 18.594], [4.772, 8.886, 18.152], [9.913, 8.684, 19.464], [6.548, 0.936, 20.165], [6.586, 4.818, 18.322], [4.8, 7.481, 19.669], [4.788, 2.315, 19.659], [6.571, 4.46, 23.792], [6.577, 6.131, 20.039], [4.853, 0.874, 18.221], [10.064, 3.408, 19.85], [4.637, 3.567, 17.946], [10.071, 4.46, 23.794], [3.166, 10.097, 18.635], [3.07, 4.46, 23.794], [10.017, 8.828, 16.548], [3.357, 2.462, 15.621], [1.982, 7.417, 14.95], [10.29, 1.004, 16.41], [7.512, 4.905, 13.696], [1.338, 4.616, 14.214], [6.196, 5.561, 14.631], [4.941, 5.168, 11.769], [0.376, 8.309, 15.022], [1.162, 2.82, 16.055], [8.009, 10.153, 15.054], [9.572, 4.652, 14.315], [6.219, 4.556, 16.192], [2.966, 5.002, 18.616], [6.555, 7.244, 15.12], [9.865, 2.397, 14.269], [0.215, 9.893, 14.119], [4.332, 5.06, 14.428], [2.576, 5.713, 14.778], [9.556, 0.681, 14.801], [2.601, 6.423, 12.173], [4.312, 3.811, 16.116], [3.1, 0.951, 20.176]]}, "structure_after_r2SCAN": {"cell_angstrom": [10.5, 10.5, 29.0], "elements": "O Si O O O O Si O O O Si O O Si O O Si Si Si O O Si O O O Si Si O Si O O O Si O O Si Si O O Si O Si O Si O O O O Si Si O O Si O O Si O O Si O O O O O O O Si O O O Si O O O Hf O O O O O Hf O O Hf O O Hf O O O Hf O O O Hf O O O Hf O Hf O O O O O O O O O O O Hf O O Hf Hf Hf O O Hf O O Hf Hf Hf Hf Hf Hf Hf O O O Hf Hf Hf O O O O O O Hf O O O O O O O Ti O Ti Dy O Dy O Ti O O O O Ti Ti O Ti O", "tags": "01001000101100110111010010110011010010011000100000010010000101110110111111221222111211221221211221211122211212222211212222212122211111112111121211111111111111111111111", "positions_angstrom": [[7.891, 5.193, 6.344], [9.342, 1.798, 10.421], [6.822, 0.282, 8.074], [1.609, 0.13, 8.025], [1.865, 1.564, 10.309], [0.536, 1.276, 5.903], [8.693, 3.921, 7.009], [8.406, 7.182, 8.046], [3.512, 8.969, 11.995], [0.491, 7.145, 7.938], [8.822, 4.688, 10.11], [7.821, 1.725, 9.888], [2.058, 3.404, 5.395], [9.74, 7.282, 8.984], [9.692, 6.089, 10.129], [7.082, 8.931, 9.925], [4.563, 2.6, 8.283], [2.372, 7.956, 11.439], [3.278, 5.071, 11.512], [7.305, 5.01, 10.585], [5.439, 8.671, 7.778], [9.971, 9.338, 11.23], [3.94, 5.146, 5.256], [1.858, 6.798, 5.665], [3.03, 5.206, 9.906], [4.308, 0.776, 5.954], [6.038, 5.958, 10.944], [0.903, 8.648, 11.705], [6.03, 9.64, 8.928], [7.02, 7.79, 5.872], [6.024, 9.776, 12.175], [3.938, 1.072, 11.909], [7.302, 1.797, 8.34], [9.849, 8.729, 9.712], [4.41, 7.724, 5.51], [0.564, 7.515, 6.342], [7.091, 8.71, 11.537], [9.622, 7.086, 5.714], [4.414, 2.258, 5.206], [3.172, 2.207, 11.037], [9.813, 0.493, 11.307], [1.221, 1.483, 8.827], [6.127, 2.892, 8.381], [3.434, 6.524, 5.992], [2.398, 5.038, 16.508], [3.928, 3.719, 7.328], [5.436, 10.142, 5.597], [4.317, 1.161, 7.546], [8.194, 6.815, 6.465], [3.628, 3.622, 5.74], [8.135, 2.38, 7.056], [9.091, 7.269, 14.673], [0.884, 2.815, 6.324], [3.536, 6.479, 7.602], [10.137, 1.57, 9.038], [1.424, 10.497, 6.403], [8.848, 4.271, 8.569], [2.868, 0.084, 5.666], [5.616, 8.594, 6.161], [9.464, 3.388, 10.936], [0.703, 9.109, 6.084], [6.568, 7.208, 11.824], [2.816, 3.555, 11.892], [4.812, 10.133, 9.898], [10.112, 3.799, 6.235], [4.089, 2.644, 9.798], [3.655, 6.524, 9.185], [1.507, 2.741, 7.84], [5.238, 6.537, 9.633], [8.632, 8.836, 12.028], [4.563, 10.117, 11.52], [2.778, 7.736, 9.867], [6.09, 8.786, 20.049], [2.591, 8.772, 20.098], [9.578, 0.757, 22.304], [7.83, 10.141, 22.017], [9.728, 0.994, 20.037], [6.078, 9.819, 23.828], [7.829, 7.418, 21.825], [7.825, 2.168, 21.817], [9.53, 4.919, 18.394], [6.008, 3.514, 19.852], [7.815, 6.191, 18.098], [4.327, 8.672, 23.406], [9.512, 6.306, 20.125], [7.813, 0.721, 18.326], [0.826, 8.674, 23.409], [0.826, 4.895, 22.019], [4.174, 6.078, 18.33], [4.327, 10.142, 22.014], [7.826, 3.419, 23.403], [2.617, 3.657, 19.94], [7.828, 4.893, 22.017], [1.114, 1.134, 18.148], [7.774, 7.58, 19.612], [2.578, 2.126, 23.773], [2.582, 7.378, 23.782], [1.035, 9.116, 18.181], [6.077, 6.006, 22.308], [9.691, 4.538, 16.383], [9.851, 10.4, 18.195], [0.91, 3.759, 18.168], [4.325, 4.894, 22.018], [6.074, 7.378, 23.776], [6.076, 2.127, 23.771], [2.52, 6.276, 20.17], [0.862, 6.221, 18.32], [4.323, 7.419, 21.822], [7.783, 3.672, 18.164], [4.325, 2.168, 21.817], [9.574, 2.125, 23.776], [0.826, 10.143, 22.016], [2.577, 0.757, 22.302], [0.824, 7.421, 21.827], [7.123, 8.699, 17.711], [7.837, 2.3, 19.651], [7.828, 8.671, 23.408], [7.646, 8.441, 15.826], [2.576, 9.82, 23.829], [0.824, 2.17, 21.819], [4.326, 3.419, 23.403], [9.579, 9.818, 23.832], [9.574, 7.376, 23.785], [0.752, 7.685, 19.68], [9.576, 6.009, 22.311], [0.868, 2.428, 19.734], [0.825, 3.421, 23.405], [6.079, 0.756, 22.301], [2.576, 6.009, 22.31], [5.997, 10.185, 18.623], [4.283, 8.966, 18.192], [9.414, 8.786, 19.483], [6.058, 1.032, 20.193], [6.108, 4.915, 18.39], [4.307, 7.576, 19.706], [4.313, 2.401, 19.702], [6.076, 4.567, 23.831], [6.087, 6.234, 20.068], [4.368, 0.965, 18.258], [9.584, 3.502, 19.885], [4.19, 3.642, 17.984], [9.576, 4.566, 23.833], [2.679, 10.188, 18.677], [2.575, 4.567, 23.833], [9.576, 8.925, 16.561], [2.93, 2.563, 15.646], [1.586, 7.504, 14.958], [9.828, 1.114, 16.442], [7.1, 4.953, 13.762], [0.931, 4.698, 14.207], [5.789, 5.637, 14.684], [4.884, 5.192, 11.802], [-0.032, 8.389, 15.057], [0.742, 2.897, 16.142], [7.611, 10.233, 15.019], [9.171, 4.74, 14.38], [5.778, 4.675, 16.256], [2.472, 5.1, 18.658], [6.152, 7.338, 15.091], [9.459, 2.474, 14.279], [-0.139, 9.972, 14.14], [3.913, 5.148, 14.452], [2.156, 5.789, 14.812], [9.168, 0.756, 14.817], [2.514, 6.429, 12.153], [3.875, 3.903, 16.173], [2.606, 1.055, 20.207]]}, "notes_on_the_results": {"known_limit": "Where our DFT code holds a lanthanide's 4f shell in the core, it uses pslibrary's PAW files with an added f projector. That projector was set by agreement with VASP, so a repeat in VASP isn't wholly independent. "}, "run_times": ["melt and quench of 2 cells with the learned potential PET-MAD, 64 runs (167 atoms): 2,048 to 5,146 s each on 4 vCPUs (AMD EPYC, Intel Xeon).", "r²SCAN relaxation in our DFT code, 127 runs (167 atoms): 100 to 1,174 s each on 16 vCPUs (AMD EPYC, Intel Xeon).", "HSE06 single point in our DFT code, 4 runs (167 atoms): 507 to 1,115 s each on 16 vCPUs (AMD EPYC, Intel Xeon)."]}